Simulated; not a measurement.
{"formula": "Tl2FeSnCl6", "space_group": "P-1", "property": "orbital make-up of the electronic states", "method": {"name": "r²SCAN+U+rVV10 (U = 2.5 eV on Fe), with Löwdin's projections of the states", "program": "our DFT code", "known_error": "In our tests on eleven compounds of Cr to Ni, VASP's U, which acts on other orbitals than our DFT code's, gave the d states 1 to 9 points more of the valence edge, in one made the lowest empty state another band's, and moved the d states' centre up by up to 0.4 eV and the anion's p down by up to 0.6 in the five where those were compared, while another choice of orbitals often changes a share by 10 to 60% of itself."}, "notes": ["Our DFT code projects the states on free atoms' orbitals, made orthogonal by Löwdin's method, and our own script averages over energy, so counts and shares are approximate.", "A shell's centre is the mean energy of the middle 80% of its filled states, over all its element's atoms, and its marks are the means around their 10% and 90% points. Its count includes its share of the bonds, so a formally empty shell has one too.", "Energies are from the valence-band top, and states are counted down to −12 eV, or −17 for Tl 6s, Tl 6p, Sn 5s, Sn 5p and Cl 3p. A shell may have gaps between its marks, so its centre is a mean and needn't be a level. Weight in a distant band can pull a mark far out, and the centre too.", "The U lowers the filled states of the shell that it acts on and raises the empty ones, so these figures depend on its size.", "The shares of the highest filled and the lowest empty state are means over any states that are degenerate with them. Those within 0.3 eV can differ, since a flatter band nearby can outweigh that state.", "The rest of the states lies in shells that aren't named, such as most elements' outer s, or in no orbital, as between the atoms. Most metals' empty p shells aren't projected on, so their neighbours' counts and shares take in part of that weight.", "These states are calculated without spin–orbit coupling, which would split Sn 5p and Tl 6p.", "The remaining notes are on the crystal's structure and ground state.", "In our tests on five chlorides and bromides, the gap in r²SCAN with a U was up to 1.5 eV too narrow.", "r²SCAN+U+rVV10 can choose the wrong magnetic order, or give one to a crystal that really has none.", "With a U, an order of the d orbitals can distort a crystal far more than it really does."], "caution": "The crystal's structure or ground state is in some doubt; see the notes after the results.", "structure": {"cell": {"a": 7.158, "b": 7.184, "c": 7.214, "alpha": 119.17, "beta": 90.97, "gamma": 117.66}, "sites": [["Tl", "2i", 0.2315, 0.4947, 0.7584], ["Fe", "1a", 0, 0, 0], ["Sn", "1f", 0.5, 0, 0.5], ["Cl", "2i", 0.166, 0.9825, 0.6955], ["Cl", "2i", 0.2101, 0.4755, 0.2007], ["Cl", "2i", 0.3133, 0.0415, 0.1904]], "relaxed_in": "r²SCAN+U+rVV10 (U = 2.5 eV on Fe)", "starting_structure": "a calculated one from the Alexandria database"}, "values": {"filled_shells": {"Tl 6s": {"electrons_per_atom": 2.0, "centre_eV": -3.9, "lower_mark_eV": -5.3, "upper_mark_eV": -1.4}, "Tl 6p": {"electrons_per_atom": 0.7, "centre_eV": null, "lower_mark_eV": null, "upper_mark_eV": -2.1}, "Fe 3d": {"electrons_per_atom": 6.2, "centre_eV": -3.81, "lower_mark_eV": -5.5, "upper_mark_eV": -0.6}, "Sn 5s": {"electrons_per_atom": 1.9, "centre_eV": -4.63, "lower_mark_eV": -7.9, "upper_mark_eV": -0.3}, "Sn 5p": {"electrons_per_atom": 1.3, "centre_eV": null, "lower_mark_eV": null, "upper_mark_eV": -2.4}, "Cl 3p": {"electrons_per_atom": 5.5, "centre_eV": -2.84, "lower_mark_eV": -4.9, "upper_mark_eV": -1.5}}, "shares_within_0.3_eV_of_the_valence_band_top_percent": {"Cl 3p": 58, "Sn 5s": 29, "Fe 3d": 8, "Sn 5p": 1, "the rest": 3}, "shares_within_0.3_eV_of_the_conduction_band_bottom_percent": {"Fe 3d": 71, "Sn 5p": 14, "Cl 3p": 5, "Tl 6p": 3, "the rest": 7}, "shares_of_the_highest_filled_state_percent": {"Cl 3p": 61, "Sn 5s": 29, "Fe 3d": 6, "Sn 5p": 1, "the rest": 3}, "shares_of_the_lowest_empty_state_percent": {"Fe 3d": 61, "Sn 5p": 22, "Cl 3p": 4, "Tl 6p": 1, "the rest": 12}}, "ground_state": {"method": "r²SCAN+U+rVV10", "program": "our DFT code", "energy_above_hull_meV_per_atom": 45, "magnetic_order": "antiferromagnetic"}, "notes_on_the_results": {"notes": ["Part of Tl 6p lies far down, among the s bands, which pull its lower mark down to −15.3 eV, and can pull its centre too, which comes out at −5.53 eV, so neither is given as a value.", "Part of Sn 5p lies far down, among the s bands, which pull its lower mark down to −15.1 eV, and can pull its centre too, which comes out at −5.82 eV, so neither is given as a value.", "The remaining notes are on the crystal's structure and ground state.", "The crystal's relaxation began in space group R-3 with 10 atoms in the primitive cell, and didn't keep that symmetry.", "The electrons with a U may settle in several states, and this is the lowest that a search found in this cell."]}, "run_times": {"this_property": ["Our DFT code, r²SCAN+U+rVV10 single point with density of states (20 atoms, 48 k-points, 405-point k-mesh for the density of states, spin-polarised): 6.7 min on 16 vCPUs (Intel Xeon)."]}}